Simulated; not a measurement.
{"formula": "SrLa5F17", "space_group": "P1", "property": "infrared spectrum", "method": {"name": "r²SCAN, from the harmonic vibrations at Γ and the Born charges", "program": "dft", "known_error": "In our tests of r²SCAN on 200 measured infrared and Raman lines of 41 crystals, half of the frequencies were within 1.6% and nine in ten within 7%, soft ones worst, but no intensity was compared with a measurement."}, "notes": ["By symmetry, the optical modes are 66A, seen in both Raman and infrared spectra.", "Only a few kinds of bond are examined in naming a mode's motion, so it may also stretch others.", "The lines are at their harmonic, transverse frequencies. Stability away from Γ wasn't calculated. Intensities are areas, averaged over directions and for a mole of the formula as it's written. A relative one has the largest as 100. Only the main shares of the kinetic energy are given.", "The remaining notes are on the crystal's structure and ground state.", "The gap of a halide in r²SCAN is typically 25 to 35% too narrow, by our tests."], "caution": "Some of these results are doubtful; see the notes after them.", "structure": {"cell": {"a": 7.118, "b": 7.215, "c": 7.342, "alpha": 89.28, "beta": 89.6, "gamma": 60.61}, "sites": [["Sr", "1a", 0.0011, 0.009, -0.0025], ["La", "1a", 0.3438, 0.3278, 0.0323], ["La", "1a", 0.3442, 0.0101, 0.5267], ["La", "1a", 0.6478, 0.3584, 0.5311], ["La", "1a", 0.6794, 0.6729, 0.0323], ["La", "1a", 0.9943, 0.6639, 0.5312], ["F", "1a", 0.0257, 1.0074, 0.6452], ["F", "1a", 0.0276, 0.6378, 0.2016], ["F", "1a", 0.2601, 1.0301, 0.2131], ["F", "1a", 0.299, 0.3774, 0.6947], ["F", "1a", 0.3167, 0.6861, 0.4738], ["F", "1a", 0.3693, 0.3096, 0.3607], ["F", "1a", 0.3497, 0.6587, 0.9999], ["F", "1a", 0.383, 0.0038, 0.8597], ["F", "1a", 0.6571, 0.646, 0.6958], ["F", "1a", 0.6643, 0.0032, 0.1074], ["F", "1a", 0.7062, 0.3468, 0.2072], ["F", "1a", 0.6618, 0.2883, 0.8516], ["F", "1a", 0.6568, 0.7094, 0.3614], ["F", "1a", 0.6809, 0.009, 0.5483], ["F", "1a", 0.9437, 0.7316, 0.8485], ["F", "1a", 0.9955, 0.3384, 0.4886], ["F", "1a", 1.0035, 0.3519, -0.0401]], "relaxed_in": "r²SCAN", "starting_structure": "a calculated one from the Materials Project"}, "values": {"infrared_active_lines": 66, "strongest_line_cm-1": 153, "its_intensity_km_per_mol": 557, "total_intensity_km_per_mol": 7183, "highest_polar_longitudinal_frequency_cm-1": 458, "lines": [{"frequency_cm-1": 33, "symmetry": "A", "relative_intensity": 1, "raman_active": true, "kinetic_energy": "F 71%, La 28%"}, {"frequency_cm-1": 49, "symmetry": "A", "relative_intensity": 2, "raman_active": true, "kinetic_energy": "F 79%, La 21%"}, {"frequency_cm-1": 70, "symmetry": "A", "relative_intensity": 0, "raman_active": true, "kinetic_energy": "La 75%"}, {"frequency_cm-1": 74, "symmetry": "A", "relative_intensity": 0, "raman_active": true, "kinetic_energy": "La 57%, F 25%, Sr 17%"}, {"frequency_cm-1": 82, "symmetry": "A", "relative_intensity": 2, "raman_active": true, "kinetic_energy": "F 66%, La 27%"}, {"frequency_cm-1": 86, "symmetry": "A", "relative_intensity": 6, "raman_active": true, "kinetic_energy": "F 46%, La 45%"}, {"frequency_cm-1": 93, "symmetry": "A", "relative_intensity": 19, "raman_active": true, "kinetic_energy": "La 47%, F 33%, Sr 20%"}, {"frequency_cm-1": 96, "symmetry": "A", "relative_intensity": 12, "raman_active": true, "kinetic_energy": "F 42%, La 39%, Sr 19%"}, {"frequency_cm-1": 104, "symmetry": "A", "relative_intensity": 14, "raman_active": true, "kinetic_energy": "La 50%, F 45%"}, {"frequency_cm-1": 107, "symmetry": "A", "relative_intensity": 0, "raman_active": true, "kinetic_energy": "F 74%, La 20%"}, {"frequency_cm-1": 107, "symmetry": "A", "relative_intensity": 18, "raman_active": true, "kinetic_energy": "La 51%, F 47%"}, {"frequency_cm-1": 121, "symmetry": "A", "relative_intensity": 9, "raman_active": true, "kinetic_energy": "F 53%, La 37%"}, {"frequency_cm-1": 126, "symmetry": "A", "relative_intensity": 1, "raman_active": true, "kinetic_energy": "F 48%, La 45%"}, {"frequency_cm-1": 135, "symmetry": "A", "relative_intensity": 15, "raman_active": true, "kinetic_energy": "F 63%, La 28%"}, {"frequency_cm-1": 142, "symmetry": "A", "relative_intensity": 21, "raman_active": true, "kinetic_energy": "La 47%, F 36%, Sr 17%"}, {"frequency_cm-1": 149, "symmetry": "A", "relative_intensity": 92, "raman_active": true, "kinetic_energy": "F 56%, La 44%"}, {"frequency_cm-1": 153, "symmetry": "A", "relative_intensity": 46, "raman_active": true, "kinetic_energy": "F 53%, Sr 27%, La 20%"}, {"frequency_cm-1": 153, "symmetry": "A", "relative_intensity": 100, "raman_active": true, "kinetic_energy": "F 68%, La 29%"}, {"frequency_cm-1": 162, "symmetry": "A", "relative_intensity": 25, "raman_active": true, "kinetic_energy": "F 69%, La 27%"}, {"frequency_cm-1": 163, "symmetry": "A", "relative_intensity": 3, "raman_active": true, "kinetic_energy": "La 48%, Sr 28%, F 25%"}, {"frequency_cm-1": 167, "symmetry": "A", "relative_intensity": 39, "raman_active": true, "kinetic_energy": "F 74%, La 24%"}, {"frequency_cm-1": 168, "symmetry": "A", "relative_intensity": 23, "raman_active": true, "kinetic_energy": "F 70%, La 28%"}, {"frequency_cm-1": 171, "symmetry": "A", "relative_intensity": 4, "raman_active": true, "kinetic_energy": "La 70%, F 24%"}, {"frequency_cm-1": 177, "symmetry": "A", "relative_intensity": 11, "raman_active": true, "kinetic_energy": "F 53%, La 39%"}, {"frequency_cm-1": 180, "symmetry": "A", "relative_intensity": 19, "raman_active": true, "kinetic_energy": "F 55%, La 35%"}, {"frequency_cm-1": 182, "symmetry": "A", "relative_intensity": 22, "raman_active": true, "kinetic_energy": "F 63%, La 35%"}, {"frequency_cm-1": 184, "symmetry": "A", "relative_intensity": 52, "raman_active": true, "kinetic_energy": "F 77%, La 23%"}, {"frequency_cm-1": 187, "symmetry": "A", "relative_intensity": 23, "raman_active": true, "kinetic_energy": "F 70%, La 22%"}, {"frequency_cm-1": 195, "symmetry": "A", "relative_intensity": 29, "raman_active": true, "kinetic_energy": "F 87%"}, {"frequency_cm-1": 196, "symmetry": "A", "relative_intensity": 10, "raman_active": true, "kinetic_energy": "F 86%"}, {"frequency_cm-1": 202, "symmetry": "A", "relative_intensity": 0, "raman_active": true, "kinetic_energy": "F 67%, La 28%"}, {"frequency_cm-1": 208, "symmetry": "A", "relative_intensity": 6, "raman_active": true, "kinetic_energy": "F 85%"}, {"frequency_cm-1": 214, "symmetry": "A", "relative_intensity": 2, "raman_active": true, "kinetic_energy": "F 87%"}, {"frequency_cm-1": 218, "symmetry": "A", "relative_intensity": 5, "raman_active": true, "kinetic_energy": "F 85%"}, {"frequency_cm-1": 228, "symmetry": "A", "relative_intensity": 70, "raman_active": true, "kinetic_energy": "F 88%", "motion": "stretches La–F"}, {"frequency_cm-1": 231, "symmetry": "A", "relative_intensity": 67, "raman_active": true, "kinetic_energy": "F 87%", "motion": "stretches La–F"}, {"frequency_cm-1": 236, "symmetry": "A", "relative_intensity": 69, "raman_active": true, "kinetic_energy": "F 88%", "motion": "stretches La–F"}, {"frequency_cm-1": 238, "symmetry": "A", "relative_intensity": 89, "raman_active": true, "kinetic_energy": "F 79%, La 18%"}, {"frequency_cm-1": 245, "symmetry": "A", "relative_intensity": 21, "raman_active": true, "kinetic_energy": "F 87%", "motion": "stretches La–F"}, {"frequency_cm-1": 256, "symmetry": "A", "relative_intensity": 19, "raman_active": true, "kinetic_energy": "F 86%"}, {"frequency_cm-1": 262, "symmetry": "A", "relative_intensity": 16, "raman_active": true, "kinetic_energy": "F 86%", "motion": "stretches La–F"}, {"frequency_cm-1": 273, "symmetry": "A", "relative_intensity": 66, "raman_active": true, "kinetic_energy": "F 90%", "motion": "stretches La–F"}, {"frequency_cm-1": 274, "symmetry": "A", "relative_intensity": 3, "raman_active": true, "kinetic_energy": "F 80%, La 18%"}, {"frequency_cm-1": 278, "symmetry": "A", "relative_intensity": 11, "raman_active": true, "kinetic_energy": "F 96%"}, {"frequency_cm-1": 289, "symmetry": "A", "relative_intensity": 5, "raman_active": true, "kinetic_energy": "F 95%"}, {"frequency_cm-1": 294, "symmetry": "A", "relative_intensity": 2, "raman_active": true, "kinetic_energy": "F 95%", "motion": "stretches La–F"}, {"frequency_cm-1": 296, "symmetry": "A", "relative_intensity": 8, "raman_active": true, "kinetic_energy": "F 97%", "motion": "stretches La–F"}, {"frequency_cm-1": 301, "symmetry": "A", "relative_intensity": 24, "raman_active": true, "kinetic_energy": "F 94%", "motion": "stretches La–F"}, {"frequency_cm-1": 304, "symmetry": "A", "relative_intensity": 5, "raman_active": true, "kinetic_energy": "F 97%", "motion": "stretches La–F"}, {"frequency_cm-1": 310, "symmetry": "A", "relative_intensity": 9, "raman_active": true, "kinetic_energy": "F 96%", "motion": "stretches La–F"}, {"frequency_cm-1": 316, "symmetry": "A", "relative_intensity": 4, "raman_active": true, "kinetic_energy": "F 97%", "motion": "stretches La–F"}, {"frequency_cm-1": 321, "symmetry": "A", "relative_intensity": 16, "raman_active": true, "kinetic_energy": "F 98%", "motion": "stretches La–F"}, {"frequency_cm-1": 326, "symmetry": "A", "relative_intensity": 38, "raman_active": true, "kinetic_energy": "F 97%", "motion": "stretches La–F"}, {"frequency_cm-1": 334, "symmetry": "A", "relative_intensity": 38, "raman_active": true, "kinetic_energy": "F 97%", "motion": "stretches La–F"}, {"frequency_cm-1": 337, "symmetry": "A", "relative_intensity": 5, "raman_active": true, "kinetic_energy": "F 97%", "motion": "stretches La–F"}, {"frequency_cm-1": 346, "symmetry": "A", "relative_intensity": 12, "raman_active": true, "kinetic_energy": "F 99%", "motion": "stretches La–F"}, {"frequency_cm-1": 351, "symmetry": "A", "relative_intensity": 11, "raman_active": true, "kinetic_energy": "F 99%", "motion": "stretches La–F"}, {"frequency_cm-1": 357, "symmetry": "A", "relative_intensity": 4, "raman_active": true, "kinetic_energy": "F 99%", "motion": "stretches La–F"}, {"frequency_cm-1": 367, "symmetry": "A", "relative_intensity": 11, "raman_active": true, "kinetic_energy": "F 99%", "motion": "stretches La–F"}, {"frequency_cm-1": 368, "symmetry": "A", "relative_intensity": 23, "raman_active": true, "kinetic_energy": "F 97%", "motion": "stretches La–F"}, {"frequency_cm-1": 374, "symmetry": "A", "relative_intensity": 10, "raman_active": true, "kinetic_energy": "F 99%", "motion": "stretches La–F"}, {"frequency_cm-1": 393, "symmetry": "A", "relative_intensity": 0, "raman_active": true, "kinetic_energy": "F 99%"}, {"frequency_cm-1": 435, "symmetry": "A", "relative_intensity": 0, "raman_active": true, "kinetic_energy": "F 100%", "motion": "stretches La–F"}, {"frequency_cm-1": 438, "symmetry": "A", "relative_intensity": 0, "raman_active": true, "kinetic_energy": "F 100%", "motion": "stretches La–F"}, {"frequency_cm-1": 440, "symmetry": "A", "relative_intensity": 0, "raman_active": true, "kinetic_energy": "F 100%", "motion": "stretches La–F"}, {"frequency_cm-1": 445, "symmetry": "A", "relative_intensity": 1, "raman_active": true, "kinetic_energy": "F 100%", "motion": "stretches La–F"}]}, "ground_state": {"method": "r²SCAN", "program": "dft", "energy_above_hull_meV_per_atom": 28, "magnetic_order": "none"}, "notes_on_the_results": {"notes": ["The second strongest line, at 149 cm⁻¹, is 92% as strong as the strongest, so a small error could make them change places.", "The Born charges, as means over directions and each element's atoms, are 2.56 for Sr, 4.08 for La and −1.35 for F. A line's dipole needn't follow from the mean Born charges, since their principal values run from −1.96 to −0.64 for F.", "The remaining notes are on the crystal's structure and ground state.", "The crystal's relaxation moved far from the starting structure."]}, "run_times": {"this_property": ["r²SCAN DFPT Γ-point phonons, permittivity and Born charges with their ground state (23 atoms, 48 k-points, further k-points of its own for the field's response): 89 s on 16 vCPUs (AMD EPYC)."]}}